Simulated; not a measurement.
{"formula": "Y2NiRuGa4", "space_group": "Amm2", "property": "Bader charges", "method": {"name": "r²SCAN, with Bader's analysis of the density", "program": "our DFT code", "known_error": "In our tests on over 100 crystals, our DFT code's and VASP's mean charges of an element differed by 0.01 e in the median, and by about 0.3 e at most, in perchlorates, where our DFT code's match a calculation with all the electrons."}, "notes": ["Sites are numbered by element in the order of the structure's list, and are given only where an element's atoms differ by 0.05 e or more.", "A Bader charge is not an oxidation state: in a salt it's usually smaller, and in an alloy it also counts how the atoms share the space.", "Our own script averages the atoms' charges, and gives any maximum of the density on a bond between two like atoms of a non-metal or metalloid to those atoms.", "Electrons between the atoms, as in an electride, count as an atom's unless the density has a maximum there."], "values": {"mean_charges_e": {"Y": 1.66, "Ni": -0.87, "Ru": -1.26, "Ga": -0.3}, "charges_of_unlike_sites_e": {"Ga1": -0.35, "Ga2": -0.24}, "mean_basin_volumes_Å3": {"Y": 15.5, "Ni": 16.4, "Ru": 21.6, "Ga": 18.3}}, "structure": {"cell": {"a": 6.817, "b": 4.111, "c": 10.148}, "sites": [["Y", "2a", 0, 0, 0], ["Y", "2b", 0.5, 0, 0.1396], ["Ni", "2a", 0, 0, 0.2806], ["Ru", "2b", 0.5, 0, 0.8596], ["Ga", "4c", 0.1867, 0, 0.7167], ["Ga", "4c", 0.2959, 0, 0.4216]], "relaxed_in": "r²SCAN", "starting_structure": "a calculated one from the Open Quantum Materials Database"}, "ground_state": {"method": "r²SCAN", "program": "our DFT code", "energy_above_hull_meV_per_atom": 30, "magnetic_order": "none"}, "run_times": {"this_property": ["Our DFT code, r²SCAN single point with Bader charges (8 atoms, 600 k-points): 62 s on 4 vCPUs (AMD EPYC)."]}}